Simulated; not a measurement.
{"material": "amorphous SiO₂/largely crystalline HfO₂ with an oxide layer of 75% Gd and 25% Sr", "family": "dipole layers between amorphous silica and largely crystalline hafnia", "design": {"dopant": "Sr", "codopant": "Gd", "share": 75}, "added_cations_1e14_per_cm2": {"Gd": 5.44, "Sr": 1.81}, "method": "Learned potentials made this structure. NEP89 quenched the two films, and PET-MAD relaxed them, and then, with every mass set to 25 u, melted the middle of the stack at 5000 K, held it at 3200 K for 4.5 ps, cooled it to 1400 K in 9 ps and then to 100 K, and relaxed it. r²SCAN in VASP at 420 eV (PAW, Γ point, dipole correction) then relaxed it for up to 12 steps, towards 0.12 eV/Å. Atoms tagged 0 stayed where the potentials put them, and those tagged 2 moved as one body. A threshold shift is the vacuum step of a blank, which is the same stack with a layer of HfO₂, less this stack's. The learned potential is poor for open 4f shells, so it melted Y in place of Gd, and only the DFT relaxation tells the two apart. There Gd is trivalent, with its 4f electrons held in the core, so their levels are left out of the gap. Our DFT code has no PAW file of Eu, Gd or Yb with 4f in the core, so VASP calculated these cells. The undoped ones are our DFT code's.", "check_against_measurements": "This method missed its check: for six elements, differences between mean shifts were 0.32 V off, where 0.25 was allowed and predicting no change gives 0.44. That supports a large change's direction, and not its size. The other quantities are unchecked. Measured with Gd alone, in other stacks: about −0.35 V from a cap of unknown dose, though +0.11 V without the gate's silicon overlayer (Caraveo-Frescas et al., Applied Physics Letters, 2012). Measured with Sr alone, in other stacks: the most negative of five caps of unknown dose (Kirsch et al., Applied Physics Letters, 2008), whose shifts were 0.25 to 0.6 V in size (Sivasubramani et al., VLSI Symposium 2007).", "limits": "There is no silicon channel, gate metal or fixed charge, and the layer was put at the interface by hand. The potentials have no explicit long-range electrostatics. PET-MAD's energies favour large dipoles more than r²SCAN's do, so it probably exaggerates differences between layers. The slab's free faces can set its gap. The melt's height is fixed by an assumed volume for each oxide, which the added thickness mostly repeats.", "note": "This is one small glass. Its step scatters from glass to glass by 0.6 to 1.2 V, depending on the layer, so only the mean of many is a prediction. A state's shares are of its weight inside VASP's PAW spheres, and another division would give other shares.", "zero_of_the_shifts": "The blank only adds HfO₂ to HfO₂, which should shift nothing, yet its vacuum step lies 0.26 ± 0.05 V from that of the stack with no layer, for an unknown cause. So the zero of these shifts is unsure by about that much, and those from the blank were mostly more negative than the measured ones.", "threshold_shift_of_all_cells_V": {"mean": -0.618, "standard_error": 0.074, "cells": 128, "mean_from_the_stack_with_no_layer": -0.353}, "r2SCAN": {"vacuum_step_hafnia_less_silica_eV": 0.28, "slab_gap_eV": 3.677, "highest_filled_state_shares": {"O": 0.9, "Si": 0.0, "Hf": 0.07, "Gd": 0.03, "Sr": 0.0}, "lowest_empty_state_shares": {"O": 0.55, "Si": 0.36, "Hf": 0.0, "Gd": 0.07, "Sr": 0.02}, "threshold_shift_V": -1.076, "largest_force_left_eV_per_angstrom": 0.441, "dopants": {"Gd": {"effective_coordination_number": 5.24, "oxygen_bond_angstrom": 2.274, "share_of_its_oxygens_on_Si": 0.44, "share_of_its_oxygens_on_Hf": 0.59}, "Sr": {"effective_coordination_number": 5.15, "oxygen_bond_angstrom": 2.551, "share_of_its_oxygens_on_Si": 0.58, "share_of_its_oxygens_on_Hf": 0.5}}, "Si_O_Si_bridges": 41, "oxygens_on_one_Si": 14, "O_O_bonds": 0}, "structure_from_the_learned_potentials": {"cell_angstrom": [10.5, 10.5, 29.0], "elements": "O Si O O Si O O O Si O O O Si Si O O Si O O Si Si Si O O O O O O O Si Si O O Si O Si Si O Si O O O O O O O Si O O Si O Si O Si O Si O O O Si O O O Si O O Si Si O O O O O O Hf O O Hf O Hf O Hf O O Hf O O O O O O Hf O O Hf Hf O O Hf O Hf O O O O O O Hf Hf Hf O Hf O Hf Hf O Hf O O O O Hf O O O Hf Hf O O Hf O O O Hf O O Hf O O O Hf O O O O O Gd Gd Gd Gd Sr O O Gd O Sr O Gd O O O O O", "tags": "1110100111100111100000000110110111001101000010001111101001101001000010112221222212112121221121211111221121111122211211221122122112221211122212211111111111111111111", "positions_angstrom": [[7.374, 2.009, 11.315], [0.412, 1.313, 14.148], [7.5, 7.898, 10.358], [5.727, 4.44, 7.241], [3.888, 8.07, 11.565], [9.86, 3.636, 5.841], [4.069, 10.345, 7.58], [9.568, 9.517, 10.307], [0.402, 3.712, 12.357], [5.927, 6.111, 9.122], [7.53, 3.597, 15.874], [3.89, 1.062, 5.237], [5.192, 7.603, 6.025], [5.704, 1.678, 11.053], [9.536, 3.567, 11.427], [3.311, 5.675, 8.954], [1.693, 5.629, 9.039], [2.062, 2.992, 5.59], [9.553, 6.292, 5.999], [6.739, 4.906, 8.398], [4.602, 10.347, 6.034], [10.162, 10.208, 6.467], [0.714, 2.523, 7.777], [4.682, 3.587, 5.153], [3.867, 2.398, 7.496], [7.66, 8.858, 12.79], [0.805, 5.246, 12.688], [0.279, 1.008, 5.67], [8.951, 2.307, 9.161], [8.542, 8.694, 9.379], [3.622, 2.554, 5.876], [1.099, 6.424, 10.316], [4.811, 2.917, 11.431], [7.08, 7.642, 11.937], [6.201, 0.14, 6.202], [4.479, 6.776, 8.869], [1.34, 6.601, 11.928], [0.704, 1.492, 10.149], [4.22, 1.172, 8.522], [3.079, 1.591, 9.657], [7.399, 4.626, 5.265], [4.439, 8.884, 5.327], [8.222, 4.952, 7.712], [5.248, 6.187, 5.231], [5.547, 1.185, 9.461], [1.017, 6.368, 7.707], [5.783, 4.693, 5.648], [9.318, 7.638, 8.335], [5.983, 1.098, 14.918], [8.762, 3.952, 16.818], [3.01, 6.716, 12.089], [1.95, 2.628, 10.169], [9.063, 2.738, 17.888], [8.778, 4.847, 6.166], [3.114, 9.4, 11.998], [7.301, 9.563, 6.705], [8.658, 9.953, 5.926], [9.79, 0.552, 13.217], [0.644, 7.906, 12.471], [10.303, 7.266, 7.091], [5.544, 0.507, 12.172], [10.142, 0.188, 8.021], [4.367, 7.405, 7.396], [8.296, 3.056, 10.439], [7.586, 9.566, 8.307], [0.325, 8.695, 6.437], [10.347, 1.604, 8.788], [0.586, 2.57, 6.162], [7.169, 4.057, 9.778], [6.732, 8.081, 6.302], [5.353, 7.754, 12.192], [4.111, 7.919, 9.951], [8.73, 9.428, 21.832], [5.23, 6.705, 22.032], [1.731, 8.179, 23.418], [6.686, 8.266, 19.646], [3.472, 1.784, 23.841], [10.477, 0.343, 22.311], [5.223, 4.176, 21.835], [10.477, 5.592, 22.318], [5.12, 3.107, 17.652], [5.232, 8.178, 23.422], [3.36, 5.376, 20.174], [10.127, 4.684, 16.39], [6.978, 0.341, 22.319], [3.789, 8.33, 19.26], [6.976, 1.781, 23.846], [7.06, 5.447, 20.206], [10.48, 9.474, 23.785], [1.728, 6.705, 22.03], [8.949, 7.567, 18.842], [8.641, 3.824, 19.79], [1.727, 1.455, 22.026], [10.463, 7.503, 16.469], [8.724, 2.928, 23.422], [1.911, 9.34, 19.676], [6.898, 2.938, 19.814], [1.765, 0.664, 13.528], [5.519, 3.002, 15.728], [3.497, 2.888, 19.694], [1.725, 2.927, 23.419], [6.983, 9.475, 23.795], [10.393, 5.218, 20.046], [10.43, 2.6, 20.034], [3.48, 7.035, 23.841], [5.258, 0.014, 17.833], [1.709, 5.182, 18.104], [5.224, 3.988, 19.598], [0.019, 1.336, 18.446], [3.232, 6.553, 18.457], [10.477, 1.78, 23.842], [3.478, 5.592, 22.316], [8.729, 6.705, 22.031], [6.141, 9.786, 16.154], [1.664, 3.885, 19.702], [8.727, 1.458, 22.029], [10.41, 6.326, 17.976], [1.354, 7.583, 18.932], [3.482, 9.477, 23.793], [10.481, 7.032, 23.846], [1.512, 2.634, 17.969], [8.58, 9.374, 19.709], [5.235, 9.426, 21.836], [5.228, 1.454, 22.032], [5.208, 5.719, 18.345], [8.731, 8.179, 23.419], [6.977, 5.59, 22.32], [6.402, 7.778, 16.792], [0.198, 1.03, 15.719], [3.477, 0.341, 22.316], [6.968, 4.223, 23.796], [1.734, 9.426, 21.832], [3.488, 0.179, 20.166], [5.224, 2.929, 23.421], [7.052, 0.151, 20.21], [10.489, 10.34, 20.137], [5.269, 9.717, 19.708], [8.719, 4.178, 21.838], [6.982, 7.031, 23.847], [1.725, 4.176, 21.836], [7.001, 6.677, 18.536], [10.47, 4.223, 23.792], [3.473, 4.226, 23.793], [4.747, 9.101, 14.94], [1.576, 4.029, 9.406], [7.928, 9.853, 15.342], [9.851, 9.482, 16.128], [5.008, 6.811, 15.345], [3.947, 0.354, 13.748], [7.566, 0.331, 13.296], [5.246, 5.032, 12.187], [7.28, 6.156, 12.448], [8.36, 5.12, 18.005], [3.444, 1.541, 17.888], [4.976, 4.658, 14.734], [1.902, 4.15, 15.822], [3.314, 6.552, 16.463], [0.644, 9.883, 11.747], [1.625, 10.495, 18.085], [3.634, 2.065, 15.645], [1.783, 3.062, 11.725], [9.082, 10.331, 18.0], [0.304, 2.95, 13.811]]}, "structure_after_r2SCAN": {"cell_angstrom": [10.5, 10.5, 29.0], "elements": "O Si O O Si O O O Si O O O Si Si O O Si O O Si Si Si O O O O O O O Si Si O O Si O Si Si O Si O O O O O O O Si O O Si O Si O Si O Si O O O Si O O O Si O O Si Si O O O O O O Hf O O Hf O Hf O Hf O O Hf O O O O O O Hf O O Hf Hf O O Hf O Hf O O O O O O Hf Hf Hf O Hf O Hf Hf O Hf O O O O Hf O O O Hf Hf O O Hf O O O Hf O O Hf O O O Hf O O O O O Gd Gd Gd Gd Sr O O Gd O Sr O Gd O O O O O", "tags": "1110100111100111100000000110110111001101000010001111101001101001000010112221222212112121221121211111221121111122211211221122122112221211122212211111111111111111111", "positions_angstrom": [[7.436, 1.955, 11.24], [0.462, 1.334, 13.998], [7.456, 7.863, 10.29], [5.727, 4.44, 7.241], [3.929, 8.037, 11.545], [9.86, 3.636, 5.841], [4.069, 10.345, 7.58], [9.486, 9.539, 10.34], [0.371, 3.769, 12.281], [5.914, 6.091, 9.119], [7.622, 3.826, 15.336], [3.89, 1.062, 5.237], [5.192, 7.603, 6.025], [5.855, 1.384, 11.0], [9.542, 3.633, 11.31], [3.315, 5.676, 8.991], [1.686, 5.637, 9.03], [2.062, 2.992, 5.59], [9.553, 6.292, 5.999], [6.739, 4.906, 8.398], [4.602, 10.347, 6.034], [10.162, 10.208, 6.467], [0.714, 2.523, 7.777], [4.682, 3.587, 5.153], [3.867, 2.398, 7.496], [7.741, 8.331, 12.879], [0.78, 5.287, 12.671], [0.279, 1.008, 5.67], [8.952, 2.327, 9.106], [8.52, 8.686, 9.38], [3.622, 2.554, 5.876], [1.066, 6.417, 10.295], [4.821, 2.335, 11.805], [7.085, 7.349, 11.817], [6.201, 0.14, 6.202], [4.479, 6.776, 8.869], [1.316, 6.634, 11.906], [0.714, 1.515, 10.138], [4.22, 1.172, 8.522], [3.099, 1.622, 9.664], [7.399, 4.626, 5.265], [4.439, 8.884, 5.327], [8.222, 4.952, 7.712], [5.248, 6.187, 5.231], [5.583, 1.241, 9.368], [1.017, 6.368, 7.707], [5.783, 4.693, 5.648], [9.318, 7.638, 8.335], [6.184, 1.18, 14.495], [8.875, 4.128, 16.277], [2.984, 6.713, 12.032], [1.941, 2.652, 10.134], [9.14, 2.917, 17.347], [8.778, 4.847, 6.166], [3.164, 9.399, 11.861], [7.301, 9.563, 6.705], [8.658, 9.953, 5.926], [9.9, 0.5, 13.061], [0.646, 7.955, 12.417], [10.303, 7.266, 7.091], [5.85, -0.006, 11.777], [10.142, 0.188, 8.021], [4.367, 7.405, 7.396], [8.289, 3.061, 10.392], [7.586, 9.566, 8.307], [0.325, 8.695, 6.437], [10.347, 1.604, 8.788], [0.586, 2.57, 6.162], [7.089, 3.984, 9.732], [6.732, 8.081, 6.302], [5.348, 7.529, 12.188], [4.164, 7.927, 9.933], [8.829, 9.564, 21.273], [5.33, 6.841, 21.472], [1.83, 8.316, 22.858], [6.826, 8.397, 19.111], [3.571, 1.92, 23.282], [10.576, 0.479, 21.752], [5.323, 4.312, 21.276], [10.576, 5.728, 21.759], [5.249, 3.264, 17.136], [5.332, 8.315, 22.863], [3.473, 5.549, 19.635], [10.267, 4.806, 15.869], [7.077, 0.477, 21.759], [3.88, 8.479, 18.706], [7.075, 1.917, 23.287], [7.187, 5.612, 19.655], [10.58, 9.611, 23.225], [1.827, 6.841, 21.47], [9.067, 7.866, 18.003], [8.742, 3.978, 19.239], [1.826, 1.592, 21.466], [10.837, 7.484, 15.882], [8.824, 3.064, 22.863], [1.995, 9.476, 19.143], [7.002, 3.114, 19.272], [1.831, 0.761, 13.349], [5.667, 3.111, 15.24], [3.592, 3.068, 19.174], [1.824, 3.063, 22.86], [7.083, 9.611, 23.236], [10.479, 5.39, 19.487], [10.529, 2.769, 19.463], [3.579, 7.171, 23.282], [5.348, 0.158, 17.384], [1.842, 5.331, 17.586], [5.331, 4.16, 19.063], [0.107, 1.5, 17.855], [3.348, 6.708, 17.918], [10.576, 1.916, 23.283], [3.577, 5.728, 21.757], [8.828, 6.842, 21.471], [6.211, 9.906, 15.76], [1.755, 4.024, 19.159], [8.826, 1.594, 21.47], [10.544, 6.432, 17.436], [1.453, 7.723, 18.408], [3.582, 9.613, 23.234], [10.581, 7.169, 23.286], [1.624, 2.798, 17.431], [8.657, 9.549, 19.179], [5.335, 9.562, 21.277], [5.327, 1.59, 21.473], [5.321, 5.881, 17.836], [8.83, 8.315, 22.86], [7.076, 5.727, 21.76], [6.448, 7.896, 16.308], [0.208, 1.073, 15.548], [3.576, 0.478, 21.756], [7.067, 4.359, 23.237], [1.833, 9.562, 21.273], [3.586, 0.312, 19.622], [5.324, 3.065, 22.862], [7.125, 0.281, 19.68], [10.596, 10.472, 19.605], [5.358, 9.806, 19.209], [8.818, 4.314, 21.279], [7.081, 7.167, 23.288], [1.824, 4.312, 21.276], [7.104, 6.823, 17.981], [10.569, 4.359, 23.233], [3.572, 4.362, 23.234], [4.856, 9.29, 14.502], [1.584, 4.031, 9.332], [8.043, 9.85, 15.071], [9.949, 9.399, 15.916], [5.175, 6.962, 14.737], [4.09, 0.629, 13.39], [7.751, -0.039, 12.981], [5.111, 4.756, 11.834], [7.193, 5.772, 11.987], [8.471, 5.305, 17.449], [3.548, 1.665, 17.42], [4.967, 4.71, 14.259], [2.133, 4.433, 15.336], [3.477, 6.668, 15.93], [0.798, 9.916, 11.653], [1.696, 10.61, 17.562], [3.789, 2.173, 15.155], [1.801, 3.179, 11.654], [9.086, 10.6, 17.572], [0.254, 2.948, 13.668]]}, "run_times": ["melt and quench of 2 cells with the learned potential PET-MAD, 64 runs (163 atoms): 2,127 to 6,183 s each on 4 vCPUs (AMD EPYC, Intel Xeon).", "r²SCAN relaxation in VASP, 128 runs (163 atoms): 764 to 6,133 s each on 16 vCPUs (AMD EPYC, Intel Xeon).", "HSE06 single point in VASP, 4 runs (163 atoms): 1,410 to 1,821 s each on 16 vCPUs (AMD EPYC, Intel Xeon)."]}